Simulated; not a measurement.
{"step": "BOC(CH3)(CHC(CH3)(O))* → acac* + B*", "abbreviations": {"acac": "acetylacetonate, C5H7O2"}, "face": "Mo(321)", "about": "Part of a network of reactions for the thermal atomic layer deposition of Mo on itself. The slab was cut from the crystal at rev-vdW-DF2's lattice (a = 3.149 Å), and is 8.2 Å thick, with its lowest 45% of atoms held. It has narrow (110) terraces, between close-packed steps. In rev-vdW-DF2's tests of this slab with Cl, CO and an adatom, a finer k-mesh than the energies' moved an energy of adsorption by up to 0.02 eV (0.9%), a wider cell (where the site was the same) by 0.010 eV (0.5%), and more held layers by 0.007 eV (0.4%), where the percentages are of those energies' mean size.", "method": "Plane-wave PAW DFT in our DFT code. rev-vdW-DF2 made the structures and vibrations, from starts that learned potentials proposed, and r²SCAN+rVV10, optB88-vdW and RPBE are single points on those structures. optB88-vdW is close kin to rev-vdW-DF2, so their agreement shows little, and RPBE has no dispersion, so it binds large fragments too weakly. A star marks what is adsorbed. Each fragment is alone in its cell on a clean face, where a film that grows is crowded and rough. Energies are electronic, with no zero-point energy unless they say so. The slab is Mo66, with its lowest 30 atoms held, in a cell of 1.11 nm² by 25 Å, with a dipole correction. Its k-mesh is 2×2 shifted for structures and 3×3 for energies, which are extrapolated from a Gaussian smearing of 0.2 eV. Each energy had a search for lower electronic states. rev-vdW-DF2's also tested for a magnet, and the other methods have spin only where it found one. Wavenumbers are with the slab held still, so by the reduced mass the stretch of a bond to one of its atoms is too low, by up to about half where that atom is much the lighter. Reactants and products are each at their lowest found, and apart, from runs that aren't among those timed here. Atoms count as bonded within 1.22 times the sum of their covalent radii plus 0.1 Å, and hollows of different stacking aren't told apart.", "search": "The learned potential PET-MAD began 18 scans and 40 guesses with the bonds half made, and refined the lowest, which it also tried at 24 other places. Another learned potential climbed from 32 copies of the lowest tops. DFT tried 2 of the lowest paths, and a lower one may exist. Moves between sites and conformers are taken to be faster than the step. One calculator jumped between all these structures, which is the likely cause of any warning on its trajectory's energy.", "known_errors": ["Against 15 barriers of small molecules on Ru, Rh, Ir and NiAl, derived from measurements (three are those of functionals that match molecular beams, one of them RPBE), the mean absolute error was 0.41 eV (46% of the mean size) in rev-vdW-DF2, 0.50 (55%) in r²SCAN+rVV10, 0.35 (39%) in optB88-vdW and 0.16 (18%) in RPBE. On average rev-vdW-DF2 put the 7 from the gas 0.56 eV (77%) too low, the 5 splittings on the surface 0.29 eV (31%) too low and the 3 recombinations 0.28 eV (22%) too high. In rev-vdW-DF2, 29 differences between them of over 0.2 eV (0.87 on average) were 58% off, and 86% had the right sign. So rev-vdW-DF2 missed our pass mark (0.2 eV and 25%, with differences under 50% off and 85% right in sign). RPBE met it. Trends between faces are barely tested. No measured case had a halogen, a precursor or a large ligand, or was on Mo or a silicide.", "A random 162 steps were searched again on PET-MAD alone, about three times as hard and from another seed. In rev-vdW-DF2 its top was over 0.1 eV lower (about 14% of a typical barrier) in 24, and that much higher in 11. Only 10 of the lower ones were converged saddles that lead to the products, and those were at most 0.5 eV lower.", "As a test of the program alone, VASP made r²SCAN+rVV10 single points on the same structures for 1099 steps of smaller fragments without spin. Its barriers differed from our DFT code's by a mean 0.004 eV (0.6% of their mean size), and by at most 0.03."], "outcome": "The top is a saddle that was converged on DFT's forces, with a negative curvature along its mode. DFT relaxations from its two sides gave the structures before and after it. Those could stop at 0.05 eV/Å, so either may be a shelf and no true minimum.", "top_above_the_reactants_eV": {"rev-vdW-DF2": 0.57, "r²SCAN+rVV10": 0.54, "optB88-vdW": 0.59, "RPBE": 0.47, "range": "0.12 eV, 22% of their mean size (0.05 eV without RPBE)"}, "reaction_energy_eV": {"rev-vdW-DF2": -0.17, "r²SCAN+rVV10": -0.3, "optB88-vdW": -0.13, "RPBE": -0.12, "range": "0.18 eV, 100% of their mean size (0.17 eV without RPBE)", "signs": "agree"}, "rates": {"about": "By transition-state theory, at kT/h over the highest in free energy of the top and the two sides, with no tunnelling, diffusion or count of equivalent paths. Where two fragments meet, a constant is per site, and is to be multiplied by both coverages. The adsorbate's atoms vibrate harmonically on a rigid slab, with imaginary modes and those under 50 cm⁻¹ raised to that, which understates the entropy of what is loosely bound.", "°C": [200, 300, 400], "forward": {"rev-vdW-DF2_zero_point_change_to_the_top_eV": -0.04, "rev-vdW-DF2_prefactor_over_the_top_at_300_°C_per_s": "5.7e+12", "log10_rate_constant_per_s": {"rev-vdW-DF2": [7.0, 8.1, 8.8], "r²SCAN+rVV10": [7.3, 8.3, 9.0], "optB88-vdW": [6.9, 7.9, 8.7], "RPBE": [8.1, 9.0, 9.6], "range": [1.2, 1.1, 0.9], "range_without_RPBE": [0.4, 0.4, 0.3]}}, "backward": {"rev-vdW-DF2_zero_point_change_to_the_top_eV": 0.01, "rev-vdW-DF2_prefactor_over_the_top_at_300_°C_per_s": "7.0e+12", "log10_rate_constant_per_s": {"rev-vdW-DF2": [4.9, 6.3, 7.3], "r²SCAN+rVV10": [3.7, 5.3, 6.5], "optB88-vdW": [5.2, 6.5, 7.5], "RPBE": [6.5, 7.6, 8.4], "range": [2.8, 2.3, 1.9], "range_without_RPBE": [1.5, 1.2, 1.0]}}}, "in_rev-vdW-DF2": {"apart": {"BOC(CH3)(CHC(CH3)(O))*": "B to 4 Mo; O to 1 Mo; C to 1 Mo (×3); O to 2 Mo", "B*": "B to 4 Mo", "acac*": "C to 1 Mo; O to 2 Mo (×2); C to 2 Mo (×2)"}, "along_the_path": {"before": {"eV_against_the_top_on_the_structures_mesh": -0.4, "parting_B1–O2_Å": 1.47, "bonded": "B to 4 Mo; O to 1 Mo; C to 1 Mo (×3); O to 2 Mo"}, "top": {"eV_against_the_top_on_the_structures_mesh": 0.0, "parting_B1–O2_Å": 2.04, "bonded": "B to 4 Mo; O to 1 Mo; C to 2 Mo; C to 1 Mo (×2); O to 2 Mo"}, "after": {"eV_against_the_top_on_the_structures_mesh": -0.62, "parting_B1–O2_Å": 3.25, "bonded": "B to 4 Mo; O to 1 Mo; C to 2 Mo; C to 1 Mo (×2); O to 2 Mo"}}, "at_the_top": {"bonds_to_the_slab_Å": {"B1–Mo(s)": [2.21, 2.21, 2.31, 2.32], "O2–Mo(s)": [2.07], "C3–Mo(s)": [2.45, 2.56], "C8–Mo(s)": [2.34], "C10–Mo(s)": [2.27], "O15–Mo(s)": [2.12, 2.21]}, "own_bonds_Å": {"O2–C3": 1.4, "C3–C4": 1.5, "C3–C8": 1.45, "C8–C10": 1.42, "C10–C11": 1.5, "C10–O15": 1.38}, "bader_charge_e": -1.76, "bader_charges_e": {"B1": -0.46, "O2": -1.03, "C3": 0.33, "C4": 0.03, "C8": -0.13, "C10": 0.41, "C11": 0.03, "O15": -1.1}, "work_function_eV": {"clean": 4.45, "with_it": 4.1}, "d_band_centre_of_the_bonded_atoms_when_clean_eV": -0.19, "largest_move_of_a_slab_atom_Å": 0.19, "wavenumbers_cm-1": "203i 75 122 156 165 178 210 215 270 314 328 345 366 398 424 447 476 509 546 571 771 821 850 936 976 988 1005 1074 1174 1233 1274 1329 1354 1404 1406 1408 1421 1451 2882 2911 2931 2959 3021 3046 3050", "structure_Å": "B1 0.00 0.00 0.23; O2 -0.35 -1.20 1.84; C3 0.59 -2.23 1.96; C4 1.96 -1.75 2.33; H5 2.70 -2.56 2.35; H6 1.91 -1.29 3.34; H7 2.29 -0.96 1.63; C8 0.06 -3.51 2.40; H9 -0.98 -3.54 2.74; C10 0.74 -4.74 2.27; C11 0.27 -6.02 2.88; H12 0.77 -6.18 3.85; H13 0.51 -6.88 2.23; H14 -0.82 -6.00 3.05; O15 2.01 -4.69 1.73; Mo(s) -1.26 0.58 -1.49; Mo(s) 0.81 -1.35 -1.48; Mo(s) 1.70 1.08 -0.68; Mo(s) -1.16 -2.00 0.11; Mo(s) 0.66 -3.91 0.17; Mo(s) 2.71 -5.85 0.10"}}, "run_times": ["a search for a fragment's poses with the learned potential PET-MAD (81 atoms): 640 s on 16 vCPUs (AMD EPYC).", "a search for a step's saddles with the learned potential PET-MAD (81 atoms): 716 s on 16 vCPUs (Intel Xeon).", "rev-vdW-DF2 search for a saddle and its ends in our DFT code, with the learned potential PET-MAD choosing the steps (81 atoms): 604 s on 16 vCPUs (AMD EPYC).", "rev-vdW-DF2 relaxation of a slab in our DFT code (66 atoms): 29 s on 16 vCPUs (AMD EPYC).", "rev-vdW-DF2 single point on a slab in our DFT code, with a search for lower electronic states, 3 runs (66 to 81 atoms): 16 to 394 s each on 16 vCPUs (AMD EPYC).", "r²SCAN+rVV10 single point on a slab in our DFT code, with a search for lower electronic states, 2 runs (66 to 81 atoms): 117 to 572 s each on 16 vCPUs (AMD EPYC, Intel Xeon).", "optB88-vdW single point on a slab in our DFT code, with a search for lower electronic states, 2 runs (66 to 81 atoms): 36 to 64 s each on 16 vCPUs (AMD EPYC).", "RPBE single point on a slab in our DFT code, with a search for lower electronic states, 2 runs (66 to 81 atoms): 34 to 49 s each on 16 vCPUs (AMD EPYC).", "searches for saddles and their ends with a learned potential, and not DFT (81 atoms): 21 s on one shared H100.", "rev-vdW-DF2 force constants of an adsorbate by finite differences in our DFT code, 3 runs (81 atoms): 466 to 659 s each on 16 vCPUs (AMD EPYC, Intel Xeon)."]}